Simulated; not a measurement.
{"formula": "HfCo5", "space_group": "F-43m", "property": "relaxed structure and formation energy", "method": {"name": "r²SCAN", "program": "dft", "known_error": "On magnetic metals in our tests, it missed measured formation enthalpies by 0.08 eV per atom and volumes by 2% on average. Its competing phases and elements may have used any of our builds. Put on one zero, their energies agreed within 0.13 meV per atom in nine of ten, but about one magnetic run in fifty ended in another state."}, "notes": ["A learned potential took the relaxation's first steps, and DFT finished it. No distortion of lower symmetry was looked for, except any that an order of spins or orbitals brings, so the crystal may be unstable against one.", "The values with spin–orbit coupling rest on a further run, with no atom moved and the spins started along c. All the others leave it out.", "The hull is built from a list of measured and predicted phases of these elements, in the same method. Most of those were relaxed by a learned potential and then loosely by DFT, which in a few left the potential's cell as it was.", "In our tests the cohesive energies of 22 transition metals missed by 0.4 eV per atom on average, and a compound carries its elements' errors in proportion.", "The states at the Fermi level are averaged over about 0.1 eV.", "A label such as Co1 counts that element's sites, in the structure's order.", "The formation energy is relative to hcp Hf and ferromagnetic fcc Co (lower in r²SCAN than its usual form).", "Our list of phases has no other structure of this formula, so none was compared.", "r²SCAN puts the magnetic metals Cr, Fe and Co too low in energy beside many of their compounds, so one that has been made can seem unstable, most of all where that element is among its competing phases. In our tests, the formation energies of CoSb, Co₂P, Zr₂Co, HfCo₂, FeGe, FeSi and Cr₃Si lay about 0.1 to 0.2 eV per atom above measured ones, but those of Pt's alloys with Cr or Fe (CrPt₃, FePt, FePt₃ and Fe₃Pt) lay about as far below.", "r²SCAN can give a metal moments that are too large, or that the real one lacks, and can choose the wrong order."], "structure": {"cell": {"a": 6.691}, "sites": [["Hf", "4a", 0, 0, 0], ["Co", "4c", 0.25, 0.25, 0.25], ["Co", "16e", 0.6249, 0.6249, 0.6249]], "relaxed_in": "r²SCAN", "before_relaxation": {"source": "a calculated one from the Alexandria database", "space_group": "F-43m", "cell": {"a": 6.703}, "sites": [["Hf", "4a", 0, 0, 0], ["Co", "4c", 0.25, 0.25, 0.25], ["Co", "16e", 0.6242, 0.6242, 0.6242]]}}, "values": {"formation_energy_eV_per_atom": -0.125, "energy_above_hull_meV_per_atom": 45, "cohesive_energy_eV_per_atom": 5.12, "band_gap_eV": 0.0, "states_at_fermi_level_per_eV_per_atom": 0.97, "unenhanced_sommerfeld_coefficient_mJ_per_K2_per_mol_of_atoms": 2.29, "density_g_per_cm3": 10.49, "volume_Å3_per_atom": 12.48, "magnetic_order": "ferromagnetic", "kind_of_order_is_decided_in_this_method": true, "net_moment_μB_per_formula_unit": 7.77, "formation_energy_with_spin_orbit_eV_per_atom": -0.127, "band_gap_with_spin_orbit_eV": 0.0, "states_at_fermi_level_with_spin_orbit_per_eV_per_atom": 0.99, "dimensions_of_bonding": 3, "is_polar": false, "nearest_neighbours_Å": {"Co–Co": 2.36, "Hf–Co": 2.77}, "neighbours": {"Hf": "16 Co (12 at 2.77 and 4 at 2.90 Å)", "Co1": "12 Co at 2.77 Å and 4 Hf at 2.90 Å", "Co2": "9 Co (3 at 2.36, 3 at 2.37 and 3 at 2.77 Å) and 3 Hf at 2.77 Å [icosahedron]"}, "lowest_mixture_of_other_formulas": [{"formula": "Hf6Co23", "space_group": "Fm-3m", "share_of_atoms": 0.806, "formation_energy_eV_per_atom": -0.211, "structure_is_from": "the Materials Project"}, {"formula": "Co", "share_of_atoms": 0.194}], "energy_above_that_mixture_meV_per_atom": 45}, "notes_on_the_results": {"notes": ["The relaxed crystal is itself among the listed phases, one built by analogy."]}, "run_times": {"relaxation_and_ground_state": ["The learned potential PET-OMat, first guess at the structure, which DFT may not use (6 atoms): 8 s on 4 vCPUs (AMD EPYC).", "r²SCAN single point, 2 runs (6 atoms, spin-polarised): 14 s (5×5×5 k-mesh) and 24 s (432 k-points, light settings) on 4 vCPUs.", "r²SCAN relaxation, 2 runs (6 atoms, 8×8×8 k-mesh, spin-polarised): 16 s (4 steps) and 19 s (6 steps) on 4 vCPUs (AMD EPYC).", "r²SCAN relaxation (12 atoms, 256 k-points, spin-polarised, 8 steps): 21 s on 16 vCPUs (AMD EPYC).", "r²SCAN single point, 12 runs: from 7 s (6 atoms, 432 k-points, spin-polarised, light settings) to 53 s (12 atoms, 216 k-points, spin-polarised, light settings) on 4 vCPUs, summing to 4.8 min.", "r²SCAN single point, 3 runs (12 atoms, spin-polarised): from 16 s (216 k-points, light settings) to 35 s (576 k-points) on 16 vCPUs, summing to 74 s.", "r²SCAN single point with band energies (6 atoms, 11×11×11 k-mesh, bands at 108 k-points, spin-polarised): 26 s on 4 vCPUs (AMD EPYC).", "r²SCAN single point with density of states (6 atoms, 6×6×6 k-mesh, 12×12×12 k-mesh for the density of states, spin-polarised): 15 s on 4 vCPUs (AMD EPYC).", "r²SCAN+SOC single point with density of states (6 atoms, 6×6×6 k-mesh, 12×12×12 k-mesh for the density of states): 22 s on 16 vCPUs (AMD EPYC).", "Together these used 58 vCPU-minutes."]}}